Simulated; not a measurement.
{"formula": "BaSiF6", "space_group": "Fm-3m", "property": "band gap", "method": {"name": "HSE06, without phonons or spin–orbit coupling, but for the values that name the coupling", "program": "dft"}, "values": {"band_gap_eV": 9.05, "gap_type": "direct", "valence_top_at": "Γ", "conduction_bottom_at": "Γ", "least_direct_gap_eV": 9.05, "band_gap_with_spin_orbit_eV": 9.04}, "structure": {"cell": {"a": 8.567}, "sites": [["Ba", "4a", 0, 0, 0], ["Si", "4b", 0.5, 0.5, 0.5], ["F", "24e", 0.3023, 0, 0]], "relaxed_in": "r²SCAN", "starting_structure": "a calculated one from the Alexandria database"}, "ground_state": {"method": "r²SCAN", "program": "dft", "energy_above_hull_meV_per_atom": 85, "band_gap_eV": 7.77, "magnetic_order": "none"}, "notes_on_the_results": {"notes": ["The gap with spin–orbit coupling is HSE06's, less the 0.01 eV that the coupling takes from the gap in r²SCAN on this structure.", "The remaining notes are on the crystal's structure and ground state.", "The crystal lies 85 meV per atom above another structure of this formula, a measured one (COD 1530106) in space group R-3m."], "on_the_method": {"known_error": "In our tests on 19 halides to which it gave over 6 eV, HSE06 was 2 eV narrower than the measured gap on average."}}, "run_times": {"this_property": ["HSE06 single point with band energies (8 atoms, 3×3×3 k-mesh, bands at 3 k-points): 6 s on 16 vCPUs (AMD EPYC).", "r²SCAN+SOC single point with band energies (8 atoms, 4×4×4 k-mesh, with a search for the band edges over many further k-points): 6 s on 16 vCPUs (AMD EPYC).", "Together these used 3.2 vCPU-minutes.", "Of these, the runs added for a study of the band edges with spin–orbit coupling (methods run: r²SCAN+SOC) used 96 vCPU-seconds.", "A calculation may also rest on runs that weren't added for it."]}}